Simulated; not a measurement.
{"formula": "Pd5ZnP", "space_group": "P4/mmm", "property": "surface energy and work function", "of": {"face": "(0 0 1)", "terminations": ["2 Pd, with P at 1.41 Å beneath it as cut", "PdZn, with 2 Pd at 1.99 Å beneath it as cut"]}, "method": {"name": "r²SCAN on a slab", "program": "dft", "known_error": "In our r²SCAN tests, work functions were 0.2 eV too low on average and up to 0.7 (37 faces of 16 crystals), and five elements' mean surface energies within 21% of measurement; compounds' are untested."}, "notes": ["The surface stress is rough: in our test on one face of a metal, it went from 0.8 to 1.9 N/m with the mesh and the thickness.", "The cut breaks 26.4 Pd–Pd (2.78 Å) and 26.4 Pd–Zn (2.78 Å) bonds per nm², for the two new faces together.", "The slab's two sides differ, so its energy and stress are their means, and any pair of numbers is in the order of the terminations.", "The slab is bare and stoichiometric. A learned potential (PET-OMat) chose its cut and starting positions, from which r²SCAN relaxed it, with its middle held. A reconstruction may have been missed, and no other thickness was tried."], "values": {"mean_surface_energy_J_per_m2": 1.43, "work_function_eV": [5.03, 4.44], "mean_tensile_surface_stress_averaged_over_directions_N_per_m": 1.7, "outer_atoms_move_out_from_slab_middle_A": [{"Pd": -0.16}, {"Pd": 0.02, "Zn": -0.19}]}, "structure": {"cell": {"a": 3.893, "c": 6.797}, "sites": [["Pd", "1a", 0, 0, 0], ["Pd", "4i", 0, 0.5, 0.2922], ["Zn", "1c", 0.5, 0.5, 0], ["P", "1b", 0, 0, 0.5]], "relaxed_in": "r²SCAN", "starting_structure": "a calculated one from the Materials Project", "slab": {"atoms": 28, "thickness_A": 13.6, "surface_cell": {"a": 5.51, "b": 5.51, "gamma": 90.0}}}, "ground_state": {"method": "r²SCAN", "program": "dft", "energy_above_hull_meV_per_atom": 0, "magnetic_order": "none"}, "notes_on_the_results": {"notes": ["Relaxing doubles the face's cell."]}, "run_times": {"this_property": ["The learned potential PET-OMat, first guess at the structure, which DFT may not use (7 atoms): 9 s on 4 vCPUs (AMD EPYC).", "The learned potential PET-OMat, screening and relaxations of candidate slabs, 3 runs (at most 112 atoms): from 35 s (1 face) to 3.5 min (13 faces) on 16 vCPUs, summing to 4.7 min.", "r²SCAN relaxation in a fixed cell, 5 runs (cell with vacuum): from 28 s (28 atoms, 49 k-points, 4 steps) to 91 s (56 atoms, 30 k-points, 5 steps) on 16 vCPUs (AMD EPYC), summing to 4.3 min.", "r²SCAN single point, 8 runs: from 17 s (14 atoms, 10×10×10 k-mesh) to 96 s (56 atoms, 56 k-points, cell with vacuum) on 16 vCPUs (AMD EPYC), summing to 5.9 min.", "r²SCAN single point, 2 runs (7 atoms): 36 s (1,904 k-points) and 48 s (1,960 k-points) on 4 vCPUs (AMD EPYC).", "Together these used 4.1 vCPU-hours.", "These runs were for 5 cuts of its faces together."]}}